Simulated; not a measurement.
{"film": "amorphous In–Ga–Zn oxide (In:Ga:Zn = 3:1:1)", "defect": "one added H", "method": "Plane-wave PAW DFT in VASP 6.6.1, with the potentials In_d, Ga_d_GW, Zn, O and H, at 450 eV, in a periodic amorphous cell of about 72 metal atoms, made self-consistent at the one k-point (¼, ¼, ¼). Each run begins with a rough one in PBEsol, which in a charged cell gives a BRMIX warning, as it starts from neutral atoms. Every run is a single point at a structure that r²SCAN relaxed in our DFT code, in a cell that a learned potential had quenched. A defect's structure is a minimum from a search about one site. It needn't be the lowest there, nor its charge the stable one. The cell has one defect for about 100 O, and a uniform background cancels any charge. Its O are matched to the perfect film's by the least movement, which also names any vacant site, and a distance from the defect is from the nearest of that site and its H. r²SCAN and LAK are meta-GGAs, and HSE06 is a screened hybrid. A quadrupole coupling, as NMR sees it, is C_Q = eQV_zz/h, where V_zz is the largest principal value in size of the electric field gradient at the nucleus, with the atoms at rest and no spin. η is that tensor's asymmetry, from 0 to 1, and near 1 the sign of C_Q means little. Q is 2.85783 for ²H, −25.58 for ¹⁷O, 772 for ¹¹⁵In, 107 for ⁷¹Ga and 122 for ⁶⁷Zn, in mb (Pyykkö, Mol. Phys. 116, 1328, 2018), the last good to 8%. The cores are frozen, so their polarisation is left out. The atoms described are any H, any hydroxyl's O, the nearest metal to any H on metal and, where electrons are trapped, the nearby metal or pair of metals whose spheres gain most s electrons in r²SCAN. Beside an H, those must also match the metals that hold the electrons in our DFT code. If that leaves no O or no metal, the most changed one is added, which is that within 4 Å whose 1s level the defect moves most, up or down. In, Ga and Zn count as bonded to O within 2.65, 2.35 and 2.5 Å, and to H within 2.45, 2.2 and 2.25, and H to O within 1.3.", "film's_making": "The film is modelled by 8 cubic, periodic and stoichiometric cells of 168 atoms, with no surface and no hydrogen of their own. A learned potential cooled each from a melt, at 10 K/ps from 1,900 to 700 K, at no pressure. r²SCAN relaxed the cells to zero pressure, though a cube keeps a shear stress of about 1 GPa, and aged them: it put a vacancy (neutral, and +2) or a proton at each O, or a hydride beside each metal atom, relaxed, undid that and relaxed again, and kept any form that was over 0.04 eV lower with no O–O or metal–metal bond. A wider search can still find lower ones. A sputtered or ALD film isn't made so, and its structure may differ.", "known_errors": "Against PySCF's r²SCAN with all electrons in 11 small molecules, the gradients at In, Ga and Zn were on average 10 to 12% too small with the usual potentials, and 2 to 4% with semicore ones, which free the next s and p shells. With either they were about 4% too small at O, and 3% too large at H. In four cells of amorphous InGaZnO₄, semicore potentials raised In's by 10%, Ga's by 9% and Zn's by 4%. No value here is corrected for that. In five defects' cells with the usual potentials, a cutoff of 600 eV or four k-points moved an element's in r²SCAN by under 1% on average. No larger cell was tried, and no second code has repeated a film.", "lab_check": "Against seven measured couplings of Zn, Ga and O in crystalline oxides and hydroxides, r²SCAN's median miss was 20%, which misses our bar of 15%, LAK's 20% and HSE06's 18%. r²SCAN's were 20 to 26% too small at three Ga, 43% at the one Zn, and up to 17% too large at three O. With semicore potentials, which we tried afterwards, its median miss was 18%. We found none at In or H, or in a film.", "series": "Quadrupole couplings: added H atoms in amorphous In–Ga–Zn oxide (In:Ga:Zn = 3:1:1)", "cell": {"name": "cell 6, site 71", "atoms_with_no_defect": "In42 Ga14 Zn14 O98", "side_Å": 13.04, "film's_density_g/cm³": 6.27}, "charge": "−1", "hydrogen_is": "H on metal", "atoms_within_4_Å_of_the_defect_or_described_below,_by_their_numbers_in_this_cell,_xyz_in_Å": "H 168: 0.00 0.00 0.00; Zn 63: -1.15 -1.13 -1.04; In 0: -0.20 1.93 -0.16; In 23: 0.03 -0.16 2.11; O 147: 1.92 -0.60 1.28; O 71: -2.33 0.38 -0.36; O 141: -1.03 1.70 1.71; O 100: 1.65 1.79 -1.14; O 145: -0.04 -2.74 -0.42; O 95: -0.40 -0.27 -2.74; O 140: -1.60 -1.51 1.93; In 5: 2.97 0.72 -0.02; O 120: 2.58 -0.99 -1.53; In 41: 2.17 -2.32 0.16; In 32: 1.59 0.62 -2.88; O 111: -1.16 2.79 -1.79; O 121: -2.97 -2.27 -0.29; In 27: -3.50 -0.73 1.13; O 114: 0.76 3.63 0.96; O 86: 0.72 1.26 3.58", "about_this_form": ["This form came from a search for H on metal, which usually isn't the lowest at this charge: in r²SCAN a hydroxyl beside a metal–metal bond is often lower.", "The film doesn't go back once this defect is undone, so its changes include a lasting rearrangement."], "nuclei": [{"nucleus": "²H of atom 168", "is": "an H on metal", "neighbours_(and_how_many_O_each_metal_has)": "Zn at 1.92 Å (4 O), In at 1.95 Å (5 O), In at 2.11 Å (5 O); nearest O at 2.39 and 2.39 Å", "C_Q_MHz": {"r²SCAN": -0.027, "LAK": -0.028, "HSE06": -0.028}, "η": {"r²SCAN": 0.65, "LAK": 0.63, "HSE06": 0.66}}, {"nucleus": "¹⁷O of atom 71", "is": "the most changed O within 4 Å", "neighbours_(and_how_many_O_each_metal_has)": "Ga at 1.82 Å (4 O), Zn at 2.04 Å (4 O), In at 2.20 Å (6 O), In at 2.64 Å (5 O)", "from_the_defect_Å": 2.39, "in_the_perfect_film": "Ga at 1.86 Å (4 O), Zn at 2.06 Å (5 O), In at 2.34 Å (6 O), In at 2.48 Å (5 O)", "moved_from_there_Å": 0.3, "in_the_perfect_film_in_r²SCAN": {"C_Q_MHz": -3.24, "η": 0.31}, "C_Q_MHz": {"r²SCAN": 1.88, "LAK": 1.76, "HSE06": 2.01}, "η": {"r²SCAN": 0.94, "LAK": 0.99, "HSE06": 0.87}}, {"nucleus": "⁶⁷Zn of atom 63", "is": "the nearest metal to an H on metal", "neighbours": "O at 2.04, 2.05, 2.05 and 2.27 Å; H at 1.92 Å; nearest metal In at 3.13 Å", "from_the_defect_Å": 1.92, "in_the_perfect_film": "O at 2.03, 2.06, 2.09, 2.12 and 2.22 Å; nearest metal In at 3.07 Å", "moved_from_there_Å": 0.52, "in_the_perfect_film_in_r²SCAN": {"C_Q_MHz": 16.2, "η": 0.27}, "C_Q_MHz": {"r²SCAN": 19.9, "LAK": 20.1, "HSE06": 19.9}, "η": {"r²SCAN": 0.64, "LAK": 0.66, "HSE06": 0.68}}], "other_atoms_within_4_Å": {"columns": "the atom (and its neighbours), its distance from the defect in Å, C_Q in MHz in the perfect film in r²SCAN, the same here in r²SCAN, LAK and HSE06, and η here in r²SCAN", "rows": ["In 0 (5 O and 1 H, was 5 O) 1.95 -353 -233 -230 -245 0.81", "In 23 (5 O and 1 H, was 5 O) 2.11 110 -86 -85 -90 0.75", "O 147 (In3) 2.39 4.10 5.84 5.59 6.05 0.26", "O 141 (In3Zn) 2.62 3.90 3.13 3.02 3.17 0.29", "O 100 (In3) 2.69 3.77 3.90 3.59 4.09 0.54", "O 145 (In3Zn) 2.77 2.53 2.67 2.46 2.82 0.56", "O 95 (In3Zn) 2.78 -1.81 -1.57 -1.50 -1.63 0.79", "O 140 (In4) 2.93 2.66 2.34 2.07 2.53 0.53", "In 5 (5 O) 3.05 -302 -273 -270 -288 0.26", "O 120 (In4) 3.16 3.78 3.90 3.56 4.20 0.48", "In 41 (6 O) 3.18 -97 -249 -248 -263 0.62", "In 32 (6 O) 3.35 166 152 152 160 0.95", "O 111 (In4) 3.52 2.27 2.36 2.32 2.41 0.10", "O 121 (In3Zn) 3.75 2.20 2.48 2.27 2.65 0.81", "In 27 (6 O) 3.75 -233 230 228 243 0.86", "O 114 (In3Ga) 3.84 2.38 2.67 2.51 2.77 0.32", "O 86 (In2Zn2) 3.86 1.60 1.51 1.50 1.53 0.61"]}, "run_times": ["r²SCAN ground state, with core levels and field gradients, in VASP, 2 runs (168 to 169 atoms): 889 to 1,033 s each on 16 vCPUs (AMD EPYC, Intel Xeon).", "LAK ground state, with core levels and field gradients, in VASP (169 atoms): 1,500 s on 16 vCPUs (Intel Xeon).", "HSE06 ground state, with core levels and field gradients, in VASP (169 atoms): 3,563 s on 16 vCPUs (AMD EPYC)."]}